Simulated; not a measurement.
{"reaction": "[Cu(C₂H₃O₂)₂]⁻ + C₂H₃O₂⁻ ⇌ [Cu(C₂H₃O₂)₃]²⁻", "what": "Binding of C₂H₃O₂⁻, to give Cu(I) with 3 × acetate, at a net charge of −2", "ligand": {"name": "acetate", "as_a_neutral_molecule": "C₂H₄O₂", "SMILES_without_its_movable_protons,_and_with_its_donors_numbered": "[O-:1]C(C)=[O:2]"}, "about": "An equilibrium in water at 25 °C and infinite dilution, of the sort that decides what wet etches, cleans and polishes dissolve and keep in solution. A complex here has one central atom, and is given in its lowest form found, with whatever number of bound waters that has. Ions and ligands are crossed to fill series, so many of these species would really precipitate, polymerise or react further, or form too slowly to be seen, and none of that is considered.", "series": ["Binding of C₂H₃O₂⁻, to give M(I) with 3 × acetate, at a net charge of −2", "Binding of L, with a charge of −1, to give Cu(I) with 3 × L, at a net charge of −2", "Binding of C₂H₃O₂⁻, to give Cu(I) with n × acetate, at a net charge of +1 − n"], "method": {"solvent": "There are two models of the water, both inside a continuum. The fuller one gives each solute 12 explicit outer waters, beyond any that are bound to its centre. The other has no outer waters. The continuum has no hydrogen bonds, and hydrates small or highly charged ions too weakly, so without outer waters a reaction that neutralises charge is often too favourable by many powers of ten.", "structures": "The learned potential OrbMol-v2, with a cheap continuum and corrections from DFT, searched the number of bound waters, the donors, the protons' places, the shape and the conformation. The lowest forms were then relaxed in B3LYP-D4 by PySCF, in C-PCM water with SMD's radii, with def2-SVP on H to F, def2-TZVP on heavier atoms (less the main groups' f functions), and diffuse functions on N, chalcogens and halogens. They were ranked by their free energy in ωB97M-V, the main method, less 8 kJ/mol for each bound water, which is our estimate of its gain from outer waters. The lowest was given outer waters, as were any close second and any likely form with one or two more bound waters, which may last only among outer ones. The lowest of those was then taken, by that method and the potential's vibrations, or by DFT's own where those were in doubt. It's used in every method. The model with no outer waters uses the form from which that cluster was begun, which needn't be its own lowest. Except under its clusters, a species is described below as it is with no outer waters.", "outer_waters": "The learned potential searched about 250 arrangements of the outer waters on that form, and B3LYP-D4 relaxed the whole of the likeliest cluster in which the solute keeps its protons and ligands. Its vibrations are from one-sided differences of DFT's forces, less the potential's estimate of their anharmonic error. A solute X has the chemical potential of X(H₂O)₁₂, less that of (H₂O)₁₂ at a twelfth of the liquid's concentration. One minimum so stands for the liquid's many arrangements. Bound waters may come off as it relaxes, which leaves more than 12 outer ones, and those further ones are subtracted at water's own chemical potential. The solute's conformation isn't searched again among the waters, so it may keep an inner hydrogen bond that they would really open. A free ligand, or an ion with only water's ligands, usually has the mean of two or three independent searches. Any CCSD(T) value with outer waters is ωB97M-V's, plus what CCSD(T) changes in the reaction without them, in which each proton is for this counted as H₃O⁺ less H₂O. There is none if a species has another form among the waters.", "free_energies": "All methods share the terms for nuclear motion: a rigid rotor with B3LYP-D4's unscaled harmonic vibrations, from differences of its forces, with Grimme's free-rotor entropy for modes under about 100 cm⁻¹. Small imaginary wavenumbers, which waters' nearly free turns often give, count as real. The terms include the spin's multiplicity and the symmetry number, which for a complex and its clusters is that of its donors on the nearest ideal polyhedron, halved if it's chiral and its ligand isn't. A linear complex has the whole molecule's, if that is larger. Other forms, conformers and orbital degeneracy aren't counted. Solutes are at 1 mol/L, and water is the pure liquid.", "energies": "Final energies are single points by PySCF, in the def2-TZVPD basis with density fitting, in SMD's continuum of water at 25 °C, with SMD18's radii for Br and I and at least 2 Å for each metal. Elements past Kr have def2's scalar-relativistic core potentials, and there is no other relativity, no spin–orbit coupling and no counterpoise correction. The second continuum is C-PCM, with 1.2 times the van der Waals radii (1.32 Å for H, and at least 2.4 Å for metals) and no surface tensions. The values in a vacuum are on the same structures. There most ions with two or more negative charges don't bind their last electrons, which only the basis holds in. CCSD(T) is a composite estimate of its basis limit in a vacuum, with ωB97M-V's solvation energy added: Hartree–Fock in quadruple zeta, MP2's correlation extrapolated from triple and quadruple zeta (both by PySCF), and Psi4's DLPNO-CCSD(T) less its local MP2 in triple zeta, with its normal cut-offs, but for a tight one on pairs and looser ones on triples. The bases are jun-cc-pV(n+d)Z for H, B to F and Al to Cl, cc-pwCVnZ for the d block, and aug-cc-pwCVnZ less its highest diffuse shell for the heavier p block, with core potentials from Cu on. The d block's outer cores and the heavier p block's d shells are correlated, and other cores are frozen. On 14 small reactions of ours, the local approximation was 0.014 eV (0.6% of their mean size) from canonical CCSD(T) on average, and at most 0.04 eV (3%), and bound every complex a little too weakly.", "water": "With outer waters, a water molecule's chemical potential is the step from (H₂O)₁₂ to (H₂O)₁₃, by the means of about 16 searches of each. Without them, it's that of one molecule in the continuum, at 55.34 mol/L.", "properties": "Charges, spins and Wiberg's bond orders are of ωB97M-V's orbitals in SMD, in intrinsic atomic orbitals that are built on the free atoms' Hartree–Fock orbitals. The frontier levels are that calculation's too, where the lowest empty one is often a diffuse state, and the dipole is about the centre of mass.", "tests": "Of 464 species that were searched again with twice the starts, 13 came out over 14 kJ/mol lower with outer waters, which is 2.5 powers of ten in a constant, and 13 as much higher. The largest fall was 25 kJ/mol. Of 925 searches of outer waters on ions that had several, 1 ended over 25 kJ/mol above their middle one, or the lower of two. Such a stray is left out, but wouldn't be noticed in a complex with a ligand, which nearly always has only one. In 189 reactions with no outer waters, ωB97M-V/def2-QZVPPD was 2.9 kJ/mol from the main method on average (4.2% of their free energies' mean size). In 189 reactions with no outer waters, ωB97M-V by Psi4 was 0.9 kJ/mol from the main method on average (1.3% of their free energies' mean size).", "runs": "The runs below include those on rival forms, whose warnings needn't apply to the forms that are used."}, "results": [{"model": "with 12 outer waters", "equation": "[Cu(C₂H₃O₂)₂]⁻ + C₂H₃O₂⁻ ⇌ [Cu(C₂H₃O₂)₃]²⁻", "known_error": "Against 553 binding constants that were measured, or follow from measured constants, ωB97M-V's values with 12 outer waters were 2.5 powers of ten off on average (50% of their mean size), with a mean error of +1.8. The other methods' average misses were: PBE0-D3(BJ) 3.3, r²SCAN-D4 2.9, CCSD(T) 2.5 (on 131). Between like-charged cases that differ only in the ion or the ligand, the 2741 changes were off by 67% of their measured mean size, and 92% of the 1754 of a power of ten or more had the right sign. Within one oxidation state, the 2708 changes were off by 67% of their measured mean size, and 92% of the 1736 of a power of ten or more had the right sign. The check of ωB97M-V, whose marks were 2 powers of ten, 50% and 85%, was missed. For the 270 with a ligand that we class, like this one, as binding by one donor, the mean error was +0.3, with a standard deviation of 1.9. For the 12 with this case's charges, the mean error was −0.8, with a standard deviation of 2.0. For the 5 with this ion, the mean error was −1.1, with a standard deviation of 1.3. For the 17 with this ligand, the mean error was +0.6, with a standard deviation of 1.3.", "scatter": "Independent searches of one solute's outer waters scatter by about 6 kJ/mol, which here is a standard deviation of about 1.5 in the value.", "log₁₀ K of binding": {"ωB97M-V": 0.4, "PBE0-D3(BJ)": -0.5, "r²SCAN-D4": 0.8, "CCSD(T)": -2.0}, "agreement": "The 4 methods differ in sign, and span 2.8. They share the structures and the model of the water, whose errors aren't in that spread."}, {"model": "with no outer waters", "equation": "[Cu(C₂H₃O₂)₂]⁻ + C₂H₃O₂⁻ ⇌ [Cu(C₂H₃O₂)₃]²⁻", "known_error": "Against 553 binding constants that were measured, or follow from measured constants, ωB97M-V's values with no outer waters were 9.3 powers of ten off on average (185% of their mean size), with a mean error of +9.3. The other methods' average misses were: PBE0-D3(BJ) 10.0, r²SCAN-D4 10.1, LC-ωPBE-D3(BJ) 10.4, CCSD(T) 9.1 (on 188). Between like-charged cases that differ only in the ion or the ligand, the 2741 changes were off by 121% of their measured mean size, and 93% of the 1754 of a power of ten or more had the right sign. Within one oxidation state, the 2708 changes were off by 120% of their measured mean size, and 93% of the 1736 of a power of ten or more had the right sign. The check of ωB97M-V, whose marks were 2 powers of ten, 50% and 85%, was missed. For the 270 with a ligand that we class, like this one, as binding by one donor, the mean error was +6.9, with a standard deviation of 5.1. For the 12 with this case's charges, the mean error was +3.5, with a standard deviation of 5.4. For the 5 with this ion, the mean error was +1.9, with a standard deviation of 2.8. For the 17 with this ligand, the mean error was +5.8, with a standard deviation of 2.4.", "log₁₀ K of binding": {"ωB97M-V": -5.0, "PBE0-D3(BJ)": -5.8, "r²SCAN-D4": -4.4, "LC-ωPBE-D3(BJ)": -5.5, "CCSD(T)": -7.4}, "agreement": "The 5 methods agree in sign, and span 3.0, or 60% of ωB97M-V's value. They share the structures and the model of the water, whose errors aren't in that spread.", "in_another_continuum": {"ωB97M-V in C-PCM": -6.1}}], "free_energy's_parts_kJ_per_mol": {"ωB97M-V energy in a vacuum": 232.3, "ωB97M-V SMD solvation": -248.0, "B3LYP-D4 nuclear motion, with spin and symmetry": 44.3, "total with no outer waters": 28.6, "ωB97M-V change to the model with outer waters": -30.7, "total with 12 outer waters": -2.0}, "species": [{"species": "[Cu(C₂H₃O₂)₂]⁻", "spin": "singlet", "coordination_number": 2, "shape": "linear", "bonds_to_the_centre": [{"donor": "carboxyl O of C₂H₃O₂", "B3LYP-D4_lengths_Å": [1.879, 1.879], "ωB97M-V_bond_orders": [0.24, 0.24]}], "ωB97M-V_charges_e": {"Cu": 0.67, "C₂H₃O₂, on average": -0.83}, "ωB97M-V_levels_eV": {"highest filled": -8.734, "lowest empty": 0.915}, "ωB97M-V_dipole_D": 3.12, "ωB97M-V_SMD_solvation_energy_kJ_per_mol": -236.5, "CCSD_T1_diagnostic": 0.0188, "B3LYP-D4_zero_point_energy_kJ_per_mol": 262.8, "symmetry_number": 2, "searched": {"relaxations by the learned potential": 440, "constitutions ranked by DFT": 18, "forms that DFT began to relax": 11}, "other_forms": [{"form": "[Cu(C₂H₃O₂)₂(H₂O)]⁻", "spin": "singlet", "shape": "T-shaped", "donors": {"carboxyl O of C₂H₃O₂": 2, "H₂O": 1}, "free_energy_above_it_with_no_outer_waters_kJ_per_mol": {"ωB97M-V": 23.6, "PBE0-D3(BJ)": 22.8, "r²SCAN-D4": 20.5, "LC-ωPBE-D3(BJ)": 26.6}}], "forms_compared_with_outer_waters": {"about": "Each is from its own search, and as DFT left it. Their free energies are by ωB97M-V and the learned potential's vibrations, and are unsure by about 10 kJ/mol. ", "forms": [{"form": "[Cu(C₂H₃O₂)₂]⁻", "spin": "singlet", "shape": "linear", "donors": {"carboxyl O of C₂H₃O₂": 2}, "free_energy_kJ_per_mol": 0}, {"form": "[Cu(C₂H₃O₂)₂(H₂O)₂]⁻", "spin": "singlet", "shape": "tetrahedral", "donors": {"carboxyl O of C₂H₃O₂": 2, "H₂O": 2}, "free_energy_kJ_per_mol": 1}]}, "its_clusters_with_outer_waters": [{"hydrogen_bonds_given_to_the_outer_waters": 0, "hydrogen_bonds_taken_from_them": 6, "ωB97M-V_charge_on_them_e": -0.37, "B3LYP-D4_bonds_to_the_centre_Å": {"carboxyl O of C₂H₃O₂": [1.884, 1.887]}, "ωB97M-V_chemical_potential_less_that_with_no_outer_waters_kJ_per_mol": -6.5}]}, {"species": "C₂H₃O₂⁻", "spin": "singlet", "ωB97M-V_most_negative_donor's_charge_e": -0.8, "ωB97M-V_levels_eV": {"highest filled": -9.431, "lowest empty": 1.207}, "ωB97M-V_dipole_D": 5.56, "ωB97M-V_SMD_solvation_energy_kJ_per_mol": -301.2, "CCSD_T1_diagnostic": 0.0168, "B3LYP-D4_zero_point_energy_kJ_per_mol": 126.5, "symmetry_number": 1, "searched": {"relaxations by the learned potential": 132, "constitutions ranked by DFT": 1, "forms that DFT began to relax": 1}, "its_clusters_with_outer_waters": [{"hydrogen_bonds_given_to_the_outer_waters": 0, "hydrogen_bonds_taken_from_them": 5, "ωB97M-V_charge_on_them_e": -0.38, "ωB97M-V_chemical_potential_less_that_with_no_outer_waters_kJ_per_mol": -10.3}, {"hydrogen_bonds_given_to_the_outer_waters": 0, "hydrogen_bonds_taken_from_them": 6, "ωB97M-V_charge_on_them_e": -0.39, "ωB97M-V_chemical_potential_less_that_with_no_outer_waters_kJ_per_mol": -15.6}, {"hydrogen_bonds_given_to_the_outer_waters": 0, "hydrogen_bonds_taken_from_them": 5, "ωB97M-V_charge_on_them_e": -0.39, "ωB97M-V_chemical_potential_less_that_with_no_outer_waters_kJ_per_mol": -14.6}]}, {"species": "[Cu(C₂H₃O₂)₃]²⁻", "spin": "singlet", "coordination_number": 3, "shape": "distorted T-shaped", "bonds_to_the_centre": [{"donor": "carboxyl O of C₂H₃O₂", "B3LYP-D4_lengths_Å": [1.939, 1.943, 2.281], "ωB97M-V_bond_orders": [0.2, 0.21, 0.07]}], "ωB97M-V_charges_e": {"Cu": 0.67, "C₂H₃O₂, on average": -0.89}, "ωB97M-V_levels_eV": {"highest filled": -7.807, "lowest empty": 0.954}, "ωB97M-V_dipole_D": 7.39, "ωB97M-V_SMD_solvation_energy_kJ_per_mol": -785.6, "CCSD_T1_diagnostic": 0.0189, "B3LYP-D4_zero_point_energy_kJ_per_mol": 391.6, "symmetry_number": 2, "searched": {"relaxations by the learned potential": 264, "constitutions ranked by DFT": 8, "forms that DFT began to relax": 9}, "B3LYP-D4_harmonic_wavenumbers_cm⁻¹": "9 21 28 32 36 41 46 59 61 86 91 105 120 132 142 157 225 314 465 502 520 607 610 611 652 672 674 923 937 939 1016 1022 1023 1041 1042 1042 1340 1341 1342 1404 1405 1410 1414 1415 1420 1442 1442 1445 1546 1574 1581 3038 3039 3040 3121 3121 3123 3147 3155 3155", "B3LYP-D4_atoms_Å": "Cu 0.000 0.000 0.000; O -1.465 0.294 1.236; C -2.549 -0.392 1.194; C -3.662 0.078 2.113; O -2.732 -1.371 0.437; H -4.179 0.920 1.623; H -4.394 -0.720 2.292; H -3.259 0.446 3.067; O -0.026 1.988 -1.119; C -0.984 2.413 -1.838; C -2.194 1.503 -2.018; O -0.994 3.549 -2.388; H -1.879 0.459 -2.163; H -2.822 1.826 -2.859; H -2.798 1.537 -1.097; O 1.608 -0.763 -0.779; C 1.590 -1.292 -1.948; C 2.938 -1.710 -2.507; O 0.553 -1.446 -2.631; H 3.437 -0.815 -2.915; H 2.824 -2.443 -3.317; H 3.584 -2.117 -1.716", "forms_compared_with_outer_waters": {"about": "Each is from its own search, and as DFT left it. Their free energies are by ωB97M-V and the learned potential's vibrations, and are unsure by about 10 kJ/mol. ", "forms": [{"form": "[Cu(C₂H₃O₂)₃]²⁻", "spin": "singlet", "shape": "T-shaped", "donors": {"carboxyl O of C₂H₃O₂": 3}, "free_energy_kJ_per_mol": 0}, {"form": "[Cu(C₂H₃O₂)₃(H₂O)]²⁻", "spin": "singlet", "shape": "tetrahedral", "donors": {"carboxyl O of C₂H₃O₂": 3, "H₂O": 1}, "free_energy_kJ_per_mol": 39}]}, "its_clusters_with_outer_waters": [{"hydrogen_bonds_given_to_the_outer_waters": 0, "hydrogen_bonds_taken_from_them": 10, "ωB97M-V_charge_on_them_e": -0.68, "B3LYP-D4_bonds_to_the_centre_Å": {"carboxyl O of C₂H₃O₂": [1.904, 1.916, 2.426]}, "ωB97M-V_chemical_potential_less_that_with_no_outer_waters_kJ_per_mol": -50.7}], "the_first_cluster's_B3LYP-D4_atoms_Å": "Cu 0.000 0.000 0.000; O -1.505 0.237 1.142; C -2.747 0.215 0.819; C -3.709 0.719 1.869; O -3.162 -0.173 -0.298; H -3.687 1.820 1.851; H -4.734 0.387 1.666; H -3.390 0.397 2.869; O -0.293 1.791 -1.611; C -1.479 2.242 -1.728; C -2.270 1.848 -2.956; O -2.001 3.017 -0.880; H -2.087 0.796 -3.208; H -1.917 2.459 -3.803; H -3.343 2.025 -2.817; O 1.715 -0.478 -0.707; C 1.858 -1.222 -1.740; C 3.244 -1.302 -2.332; O 0.907 -1.839 -2.278; H 3.356 -0.462 -3.037; H 3.382 -2.238 -2.888; H 4.014 -1.197 -1.556; O -0.503 1.817 3.136; H 0.454 1.582 3.141; H -0.910 1.182 2.503; O -4.569 3.696 -0.420; H -4.425 3.999 0.502; H -3.655 3.450 -0.711; O 1.103 1.396 -3.968; H 0.841 0.528 -4.341; H 0.591 1.477 -3.131; O 1.335 3.448 -0.191; H 0.745 3.782 0.512; H 0.743 2.844 -0.710; O -1.871 -1.851 -2.073; H -2.248 -1.202 -1.433; H -0.892 -1.762 -2.024; O -1.064 3.950 1.479; H -0.841 3.203 2.087; H -1.349 3.528 0.628; O 3.120 1.511 0.600; H 2.771 0.751 0.082; H 2.528 2.260 0.340; O 2.169 1.056 3.114; H 2.560 1.224 2.215; H 2.733 1.545 3.731; O -5.544 1.135 -1.040; H -5.286 2.047 -0.775; H -4.757 0.598 -0.804; O 0.435 -1.189 -4.938; H 0.670 -1.545 -4.052; H -0.546 -1.268 -4.966; O -2.345 -1.447 -4.714; H -2.673 -2.285 -5.071; H -2.257 -1.598 -3.736; O -3.688 4.541 2.152; H -2.727 4.390 1.967; H -3.766 5.495 2.304"}], "run_times": ["a search by a learned potential (OrbMol-v2, with a cheap continuum), with single points and forces by B3LYP-D4 in C-PCM water in PySCF, 3 runs (21 to 28 atoms): 175 to 556 s each on 16 vCPUs (AMD EPYC, Intel Xeon).", "relaxation of the likeliest forms by B3LYP-D4 in C-PCM water, in PySCF, 3 runs (18 to 25 atoms): 490 to 2,278 s each on 8 vCPUs (Intel Xeon).", "a search by a learned potential (OrbMol-v2, with a cheap continuum), with single points by B3LYP-D4 in C-PCM water in PySCF, 2 runs (3 to 7 atoms): 18 to 34 s each on 8 vCPUs (AMD EPYC, Intel Xeon).", "relaxation of the likeliest forms by B3LYP-D4 in C-PCM water, in PySCF, 2 runs (3 to 7 atoms): 17 to 29 s each on 4 vCPUs (AMD EPYC).", "vibrations by B3LYP-D4 in C-PCM water, in PySCF, 2 runs (3 to 7 atoms): 5 to 31 s each on 4 vCPUs (AMD EPYC).", "def2-TZVPD single points in PySCF, in four functionals in SMD water, and in ωB97M-V also in C-PCM and a vacuum, 10 runs (3 to 22 atoms): 11 to 1,434 s each on 4 vCPUs (AMD EPYC, Intel Xeon).", "vibrations by B3LYP-D4 in C-PCM water, in PySCF, 3 runs (15 to 22 atoms): 194 to 662 s each on 16 vCPUs (AMD EPYC, Intel Xeon).", "a search for forms with more bound waters by a learned potential (OrbMol-v2, with a cheap continuum), with single points by B3LYP-D4 in C-PCM water in PySCF, 2 runs (21 to 25 atoms): 70 to 78 s each on 8 vCPUs (Intel Xeon).", "a search of outer waters by a learned potential (OrbMol-v2, with a cheap continuum), 7 runs (43 to 61 atoms): 529 to 1,295 s each on 32 vCPUs (AMD EPYC, Intel Xeon).", "relaxation with outer waters by B3LYP-D4 in C-PCM water, in PySCF, 6 runs (43 to 58 atoms): 378 to 2,611 s each on 16 vCPUs (AMD EPYC, Intel Xeon).", "def2-TZVPD single points in PySCF, in three functionals in SMD water (51 atoms): 1,385 s on 16 vCPUs (AMD EPYC).", "def2-TZVPD single points in PySCF, in three functionals in SMD water, 3 runs (57 to 61 atoms): 859 to 1,337 s each on 32 vCPUs (AMD EPYC).", "vibrations with outer waters by B3LYP-D4 in C-PCM water, in PySCF, 8 runs (43 to 58 atoms): 1,061 to 3,509 s each on 32 vCPUs (AMD EPYC, Intel Xeon).", "def2-TZVPD single points in PySCF, in three functionals in SMD water, 3 runs (43 atoms): 897 to 1,159 s each on 8 vCPUs (AMD EPYC).", "relaxation with outer waters by B3LYP-D4 in C-PCM water, in PySCF (61 atoms): 1,168 s on 32 vCPUs (AMD EPYC)."]}